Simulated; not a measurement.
{"formula": "Y2Co17", "space_group": "R-3m", "property": "surface energy and work function", "of": {"face": "(0 1 -1 2)", "terminations": ["2 Co, with YCo at 0.86 Å beneath it as cut", "YCo, with 2 Co at 0.11 Å beneath it as cut"]}, "method": {"name": "r²SCAN on a slab", "program": "dft", "known_error": "In our r²SCAN tests on four faces of Fe and Ni, work functions were 0.25 to 1.0 eV too low, and Fe's mean surface energy matched measurement; other magnets' are untested."}, "notes": ["The slab was started in the crystal's magnetic order, and no other was tried at the face.", "The surface stress is rough: in our test on one face of a metal, it went from 0.8 to 1.9 N/m with the mesh and the thickness.", "The moments are sizes, for each element's outermost atoms, however deep those lie. Each is within a sphere whose radius is about 0.4 of its atom's shortest bond, so a change in that bond at the face changes the value by that alone.", "The cut breaks 38.7 Co–Co (2.37 to 2.57 Å) and 27.1 Y–Co (2.95 to 3.21 Å) bonds per nm², for the two new faces together.", "The slab's two sides differ, so its energy and stress are their means, and any pair of numbers is in the order of the terminations.", "The slab is bare and stoichiometric. A learned potential (PET-OMat) chose its cut and starting positions, from which r²SCAN relaxed it, with its middle held. A reconstruction may have been missed, and no other thickness was tried.", "The remaining notes are on the crystal's structure and ground state.", "r²SCAN can give a metal moments that are too large, or that the real one lacks, and can choose the wrong order."], "values": {"mean_surface_energy_J_per_m2": 2.22, "work_function_eV": [3.91, 3.92], "mean_tensile_surface_stress_averaged_over_directions_N_per_m": 1.4, "outer_atoms_move_out_from_slab_middle_A": [{"Co": -0.05}, {"Co": -0.3, "Y": -0.05}], "moment_within_spheres_of_topmost_atoms_μB": [{"Co": 2.08}, {"Co": 1.92}], "their_moment_within_spheres_in_the_crystal_μB": [{"Co": 1.9}, {"Co": 1.88}]}, "structure": {"cell": {"a": 8.266, "c": 12.099}, "sites": [["Y", "6c", 0, 0, 0.3437], ["Co", "6c", 0, 0, 0.0943], ["Co", "9d", 0.5, 0, 0.5], ["Co", "18f", 0.2904, 0, 0], ["Co", "18h", 0.1653, 0.8347, 0.1774]], "relaxed_in": "r²SCAN", "starting_structure": "a calculated one from the Materials Project", "slab": {"atoms": 57, "thickness_A": 13.9, "surface_cell": {"a": 6.25, "b": 8.27, "gamma": 90.0}}}, "ground_state": {"method": "r²SCAN", "program": "dft", "energy_above_hull_meV_per_atom": 0, "magnetic_order": "ferromagnetic"}, "notes_on_the_results": {"notes": ["Another cut of this face gives 2.24 J/m²."]}, "run_times": {"this_property": ["The learned potential PET-OMat, first guess at the structure, which DFT may not use (19 atoms): 8 s on 4 vCPUs (Intel Xeon).", "The learned potential PET-OMat, screening and relaxations of candidate slabs, 3 runs (at most 96 atoms): from 56 s (1 face) to 4.7 min (12 faces) on 16 vCPUs, summing to 6.6 min.", "r²SCAN relaxation in a fixed cell, 2 runs (spin-polarised, cell with vacuum): 2.6 min (38 atoms, 36 k-points, 6 steps) and 7.4 min (57 atoms, 30 k-points, 5 steps) on 16 vCPUs.", "r²SCAN relaxation in a fixed cell (76 atoms, 18 k-points, spin-polarised, cell with vacuum, 6 steps): 14 s on one H100 GPU.", "r²SCAN single point, 3 runs (spin-polarised): from 7 s (19 atoms, 891 k-points) to 10 s (38 atoms, 81 k-points, cell with vacuum) on one H100 GPU, summing to 26 s.", "r²SCAN single point, 4 runs (spin-polarised): from 3.8 min (19 atoms, 945 k-points) to 9.2 min (38 atoms, 495 k-points) on 16 vCPUs, summing to 25 min.", "r²SCAN relaxation in a fixed cell, 3 runs (57 atoms, spin-polarised, cell with vacuum): from 3.1 min (24 k-points, 6 steps) to 10 min (24 k-points, 8 steps) on 16 vCPUs, summing to 21 min.", "r²SCAN single point, 3 runs (57 atoms, spin-polarised, cell with vacuum): from 6.9 min (63 k-points) to 12 min (54 k-points) on 16 vCPUs (Intel Xeon), summing to 28 min.", "Together these used 24 vCPU-hours and 40 s of an H100.", "These runs were for 6 cuts of its faces together."]}}